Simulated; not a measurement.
{"property": "adsorption energy", "adsorbate": "Cl", "adsorbate_name": "chlorine atom", "adsorbate_formula": "Cl", "surface": "TiN(111), with a full layer of F in the places of the next N", "series": ["Adsorption of single atoms on TiN(111), with a full layer of F in the places of the next N, changing the element", "Adsorption of Cl on TiN(111), changing how the surface is ended"], "definition": "The energy of the slab with one adsorbate, less those of the relaxed clean slab and the free adsorbate, so that a negative one means binding. It has no zero-point, thermal or spin–orbit term.", "method": "Plane-wave PAW DFT, with a dipole correction and Gaussian smearing of 0.2 eV, extrapolated to none. r²SCAN+rVV10 relaxed the slabs at a cutoff of 570 eV with a shifted 2×2 mesh, and their energies are single points with a shifted 3×3 mesh. rev-vdW-DF2, vdW-DF2 and RPBE each relaxed the lowest structure and its references again, with no search of its own (so a looser form may be lower in it) and with the slab scaled to its own lattice, at 510 eV (570 for vdW-DF2). The free adsorbate is in a box, at Γ with 0.01 eV of smearing. The DFT code's cutoffs are the middle of a smooth edge, and its single points have its search for lower electronic states. The slab's runs have no spin, and that with the adsorbate was tested for a magnetic state.", "slab": "The slab was cut from the bulk crystal, with 7 atomic layers, of which 4 are Ti. The lowest 3 are held at the bulk's places. A held layer of O covers its back. Its cell has 48 Ti, 36 N, 12 F and 12 O, and one adsorbate on one side, which is 1.08 per nm².", "search": "The learned potential PET-MAD with D3 and another learned potential proposed poses from 128 starts and 8 further moves. DFT took a few steps in 10 trials, and went on to relax 3. The search didn't look for reactions with the surface or for sites beneath it, which may lie lower. Starts were put in contact, so a barrier may lie between the gas and a structure here.", "known_errors": "This sort of face wasn't checked against measurements. On others r²SCAN+rVV10 mostly bound small adsorbates too strongly, with mean errors of 23% for atoms, radicals and CO on bare metals, 31% for other molecules there and 41% on bare conducting compounds. Against the RPA on its own structures, on Cu, Ru, Mo and TiN, r²SCAN+rVV10 bound molecules more strongly by 0.42 eV on average (44%, in 38 cases), and atoms and radicals by 0.45 eV (12%, in 17). rev-vdW-DF2 did so by 21% and 13%. In 70 random cases, two searches that were at least as thorough as this one differed by over 0.05 eV in five (by up to 1.2 eV, or about 50%), and in a sixth only one of them found a minimum with the molecule whole. So a lower structure is missed in a few per cent or more. In 25 cases, 1.3 to 2 times the area moved the energy by 0.02 eV on average (1%), and 0.19 at most. On ten metallic faces two more held layers moved CO's and O's energies by 0.06 eV on average (2%), and by 0.13 at most.", "notes": ["The full, ordered layer is an idealised ending."], "adsorption_energy_eV": {"r²SCAN+rVV10": -2.86, "rev-vdW-DF2": -2.49, "vdW-DF2": -2.16, "RPBE": -1.84}, "the_same_from_half_of_Cl2_eV": {"r²SCAN+rVV10": -1.55, "rev-vdW-DF2": -1.08, "vdW-DF2": -1.02, "RPBE": -0.54}, "in_r²SCAN+rVV10": {"geometry": {"about": "A bond here is a distance within 0.4 Å of the sum of two covalent radii, or 0.3 Å with H.", "binding": "It is bonded to 3 Ti of the surface, in a hollow with no atom of the next layer beneath it. Within the slab 4 Ti–F bonds opened and 2 Ti–F bonds formed.", "bonds_to_the_surface": {"adsorbate Cl to surface Ti (which had 3 F and 3 N among its neighbours)": {"ang": [2.47, 2.48, 2.48], "bond_index_ICOBI": [0.36, 0.36, 0.36]}}, "height_of_its_lowest_Cl_over_the_outermost_F_ang": 0.57, "largest_move_in_the_slab_but_for_H_ang": {"F": 3.08}, "shortest_distance_to_its_periodic_images_ang": 10.35}, "parts_of_the_energy_eV": {"straining_the_slab": 2.5, "joining_the_two_in_those_shapes": -5.36}, "rVV10's_term_within_the_whole_eV": -0.23, "bader_charges_e": {"net_on_the_adsorbate's_atoms": -0.69, "at_its_closest_bonds_before_and_after": {"surface Ti (which had 3 F and 3 N among its neighbours)": [1.8, 1.62]}}, "work_function_clean_and_covered_eV": [4.33, 4.79], "d_band_centre_of_the_clean_site_from_the_fermi_level_eV": {"Ti": 0.64}, "moments_muB": {"free_adsorbate": 1.0, "clean_slab": 0.0, "slab_with_the_adsorbate": 0.0, "of_which_on_the_adsorbate_by_hirshfeld": 0.0}, "vibrations": {"about": "Harmonic and unscaled. The slab is fixed but for atoms bonded to the adsorbate (unless 6.5 or more times as heavy as their partner), so some modes are partly the slab's. The zero-point change is with all of it fixed. The adsorbed list has only modes with over 12% of their kinetic energy on the adsorbate. Modes against the surface are rough, and those under 100 cm⁻¹ aren't listed.", "adsorbed_per_cm": [336], "change_of_zero_point_energy_on_adsorption_eV": 0.04}, "other_relaxed_structures": [{"binding": "It is bonded to 3 Ti of the surface, in a hollow with no atom of the next layer beneath it. Within the slab 4 Ti–F bonds opened and 2 Ti–F bonds formed.", "closest_bonds": ["adsorbate Cl to surface Ti (which had 3 F and 3 N among its neighbours), 2.46 Å", "adsorbate Cl to surface Ti (which had 3 F and 3 N among its neighbours), 2.47 Å"], "energy_from_the_same_zero_eV": -2.81}, {"binding": "It is bonded to 2 Ti of the surface. Within the slab 2 Ti–F bonds opened and 1 Ti–F bond formed.", "closest_bonds": ["adsorbate Cl to surface Ti (which had 3 F and 3 N among its neighbours), 2.36 Å", "adsorbate Cl to surface Ti (which had 3 F and 3 N among its neighbours), 2.59 Å"], "energy_from_the_same_zero_eV": -2.29}], "structure": {"about": "In Å, from the slab's nearest atom, with z along the outward normal.", "cell_ang": [[10.347, 0.0, 0.0], [-5.174, 8.961, 0.0], [0.0, 0.0, 26.0]], "adsorbate": ["Cl -0.81 -1.40 1.87"], "nearest_atoms_of_the_slab": ["Ti 0.00 0.00 0.00", "Ti -2.49 -1.46 0.06", "Ti -0.02 -2.89 0.06", "F 0.72 1.24 1.37", "F 1.79 -2.96 1.23", "F -3.46 0.06 1.23", "F -0.83 -4.45 1.24", "F -3.44 -2.95 1.23", "N 0.91 -1.45 -1.07", "N -1.71 0.06 -1.07", "N -1.69 -2.94 -1.11", "F 2.60 -0.12 1.56", "F -1.40 2.19 1.56", "Ti -2.53 1.58 0.08", "Ti 2.64 -1.40 0.08"]}}, "as_the_other_functionals_relaxed_it": {"rev-vdW-DF2": {"lattice_longer_by_percent": 0.1, "bond_from_its_Cl_to_Ti_ang": 2.47}, "vdW-DF2": {"lattice_longer_by_percent": 2.5, "bond_from_its_Cl_to_Ti_ang": 2.54}, "RPBE": {"lattice_longer_by_percent": 1.2, "bond_from_its_Cl_to_Ti_ang": 2.51}}, "orbital_levels_from_the_vacuum_eV": {"about": "An empty level within 1.2 eV of the vacuum is left out.", "r²SCAN+rVV10": {"free_adsorbate": {"highest_filled": -8.41, "lowest_empty": -7.13}}}, "runs_below": "They are those on the slab with its adsorbate, and any that ran out of memory. The references' had like inputs, and are left out with their warnings. The first steps were stopped after six on purpose, which the DFT code can call a failure.", "run_times": ["relaxations with a learned potential, and not DFT (109 atoms): 9 s on one shared H100.", "search for poses with the learned potential PET-MAD-S 1.6.0 and D3 (109 atoms): 349 s on 16 vCPUs (Intel Xeon).", "r²SCAN+rVV10 first steps from several poses in the DFT code, 3 runs (109 atoms): 500 to 646 s each on 8 vCPUs (AMD EPYC).", "r²SCAN+rVV10 relaxation (109 atoms): 191 s on 8 vCPUs (AMD EPYC).", "r²SCAN+rVV10 forces at displaced structures, for vibrations, in the DFT code (109 atoms): 1,502 s on 8 vCPUs (AMD EPYC).", "r²SCAN+rVV10 single point (109 atoms): 993 s on 16 vCPUs (AMD EPYC).", "r²SCAN+rVV10 single point, 2 runs (109 atoms): 585 to 589 s each on 8 vCPUs (AMD EPYC).", "rev-vdW-DF2 relaxation (109 atoms): 132 s on 8 vCPUs (AMD EPYC).", "rev-vdW-DF2 single point (109 atoms): 106 s on 8 vCPUs (AMD EPYC).", "vdW-DF2 relaxation (109 atoms): 173 s on 8 vCPUs (AMD EPYC).", "vdW-DF2 single point (109 atoms): 164 s on 8 vCPUs (AMD EPYC).", "RPBE relaxation (109 atoms): 110 s on 8 vCPUs (AMD EPYC).", "RPBE single point (109 atoms): 68 s on 8 vCPUs (AMD EPYC)."]}